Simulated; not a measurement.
{"formula": "La6PtAs2Se3", "space_group": "C2/m", "property": "orbital make-up of the electronic states", "method": {"name": "r²SCAN+rVV10, with Löwdin's projections of the states", "program": "our DFT code", "known_error": "In our tests on 61 crystals, our DFT code and VASP agreed within 0.05 eV on a centre and 1 point on a share nine times in ten, but another choice of orbitals often changes a share by 10 to 60% of itself, and typically moves a centre by 0.1 eV, or by 0.3 for an early metal's d and 0.7 for a metal's p."}, "notes": ["Our DFT code projects the states on free atoms' orbitals, made orthogonal by Löwdin's method, and our own script averages over energy, so counts and shares are approximate.", "A shell's centre is the mean energy of the middle 80% of its filled states, over all its element's atoms, and its marks are the means around their 10% and 90% points. Its count includes its share of the bonds, so a formally empty shell has one too.", "Energies are from the Fermi level, and states are counted down to −12 eV, or −17 for La 5d, As 4s, As 4p and Se 4p. A shell may have gaps between its marks, so its centre is a mean and needn't be a level. Weight in a distant band can pull a mark far out, and the centre too.", "Densities of states are of both spins, and are converged to about 5%, except beside narrow peaks and in dips. Those at the Fermi level are averaged over about 0.1 eV, so beside a steep edge they take in its tail.", "The rest of the states lies in shells that aren't named, such as most elements' outer s, or in no orbital, as between the atoms. Most metals' empty p shells aren't projected on, so their neighbours' counts and shares take in part of that weight.", "The d shell of La is wide enough to take in part of the neighbours' states, so its weight in the filled states and at the Fermi level can be too high.", "The f shell of La is empty in the free atom, so its count is mixed in from other states, and its weight in the filled states and at the Fermi level depends much on the projection.", "These states are calculated without spin–orbit coupling, which would split Pt 5d and Se 4p."], "caution": "The crystal's structure or ground state is in some doubt; see the notes after the results.", "values": {"filled_shells": {"La 5d": {"electrons_per_atom": 2.0, "centre_eV": -2.87, "lower_mark_eV": null, "upper_mark_eV": -0.3}, "La 4f": {"electrons_per_atom": 0.2, "centre_eV": -2.53, "lower_mark_eV": -4.2, "upper_mark_eV": -0.2}, "Pt 5d": {"electrons_per_atom": 8.9, "centre_eV": -3.58, "lower_mark_eV": -4.1, "upper_mark_eV": -3.1}, "As 4s": {"electrons_per_atom": 1.5, "centre_eV": -10.48, "lower_mark_eV": -10.6, "upper_mark_eV": -10.4}, "As 4p": {"electrons_per_atom": 3.7, "centre_eV": -2.47, "lower_mark_eV": -3.4, "upper_mark_eV": -2.1}, "Se 4p": {"electrons_per_atom": 4.5, "centre_eV": -4.08, "lower_mark_eV": -4.7, "upper_mark_eV": -2.9}}, "states_at_the_fermi_level_per_eV_per_atom": 0.55, "mean_states_per_eV_per_atom_in_ranges_from_the_fermi_level": {"−1.5 to 0 eV": 0.22, "−0.3 to 0 eV": 0.53, "0 to 0.3 eV": 0.58, "0 to 1.5 eV": 0.77}, "shares_at_the_fermi_level_percent": {"La 5d": 73, "La 4f": 8, "Se 4p": 3, "As 4p": 2, "Pt 5d": 1, "the rest": 12}, "states_at_the_fermi_level_per_eV_per_atom_of_its_element": {"La 5d": 0.8, "La 4f": 0.091, "Pt 5d": 0.093, "As 4s": 0.001, "As 4p": 0.076, "Se 4p": 0.066}}, "structure": {"cell": {"a": 18.927, "b": 4.279, "c": 8.713, "beta": 103.38}, "sites": [["La", "4i", 0.1651, 0, 0.0882], ["La", "4i", 0.1685, 0, 0.5783], ["La", "4i", 0.4985, 0, 0.7617], ["Pt", "2a", 0, 0, 0], ["As", "4i", 0.3333, 0, 0.6658], ["Se", "2c", 0, 0, 0.5], ["Se", "4i", 0.3318, 0, 0.167]], "relaxed_in": "r²SCAN+rVV10", "starting_structure": "a calculated one from the Alexandria database"}, "ground_state": {"method": "r²SCAN+rVV10", "program": "our DFT code", "energy_above_hull_meV_per_atom": 41, "magnetic_order": "ferromagnetic", "kind_of_order_is_decided_in_this_method": false}, "notes_on_the_results": {"notes": ["Part of La 5d lies far down, among the s bands, which pull its lower mark down to −7.6 eV, so that isn't given as a value.", "Within 1.5 eV of the Fermi level the density of states, per eV and atom and averaged over about 0.1 eV, is highest (1.36) at the upper end of that range. Unaveraged, it is under 0.002, as in a gap or a very light band, from about −1.73 to −0.93 eV.", "The remaining notes are on the crystal's structure and ground state.", "The magnetic order is undecided, since the lowest states are too close to rank with confidence. DFT often gives a metal weak moments that the real one lacks, so this one's may not be real."]}, "run_times": {"this_property": ["Our DFT code, r²SCAN+rVV10 single point with density of states, 2 runs (12 atoms, 2,048-point k-mesh for the density of states, spin-polarised): 6.0 min (405 k-points) and 7.8 min (1,183 k-points) on 16 vCPUs (AMD EPYC)."]}}